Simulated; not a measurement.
{"formula": "C12H16Cl2O3S", "space_group": "P-1", "property": "effective masses", "method": {"name": "r²SCAN+rVV10 without spin–orbit coupling or phonons, as the bare bands' conductivity masses, averaged over each edge's carriers at 300 K", "program": "The DFT code and BoltzTraP2 26.3.1"}, "notes": ["A carrier's mass is the harmonic mean over directions.", "The distance to the next band is the least at one k-point, among the states within 0.1 eV of the edge.", "A density-of-states mass gives the effective density of states at 300 K, and can lie under the conductivity mass where a band isn't parabolic.", "Values are capped at 50 mₑ. A heavier mass is only rough, and the interpolation's noise can make it far too light.", "Coordinates of k are in the reciprocal axes of the conventional cell.", "The remaining notes are on the crystal's structure and ground state.", "In a crystal of molecules, the gap in r²SCAN+rVV10 was typically 35 to 45% narrower than by G₀W₀ in our tests."], "structure": {"cell": {"a": 7.363, "b": 10.133, "c": 10.42, "alpha": 111.95, "beta": 99.62, "gamma": 103.93}, "sites": [["C", "2i", 0.0354, 0.3003, 0.179], ["C", "2i", 0.084, 0.3671, 0.0751], ["C", "2i", 0.1719, 0.281, 0.9625], ["C", "2i", 0.1969, 0.7614, 0.5425], ["C", "2i", 0.2095, 0.8728, 0.4949], ["C", "2i", 0.2043, 0.2892, 0.2734], ["C", "2i", 0.2127, 0.3506, 0.8604], ["C", "2i", 0.3005, 0.8012, 0.6839], ["C", "2i", 0.3234, 0.0232, 0.5852], ["C", "2i", 0.3258, 0.1398, 0.5295], ["C", "2i", 0.4173, 0.9491, 0.7755], ["C", "2i", 0.4287, 0.0591, 0.7251], ["H", "2i", 0.0472, 0.6202, 0.9782], ["H", "2i", 0.0766, 0.8104, 0.8852], ["H", "2i", 0.084, 0.3708, 0.8136], ["H", "2i", 0.108, 0.6454, 0.4715], ["H", "2i", 0.1303, 0.8438, 0.3852], ["H", "2i", 0.1514, 0.2437, 0.3448], ["H", "2i", 0.1827, 0.1548, 0.5139], ["H", "2i", 0.2686, 0.2127, 0.2066], ["H", "2i", 0.255, 0.2764, 0.7736], ["H", "2i", 0.3014, 0.2648, 0.0132], ["H", "2i", 0.3165, 0.3989, 0.3388], ["H", "2i", 0.3319, 0.4578, 0.9175], ["H", "2i", 0.3542, 0.1036, 0.4244], ["H", "2i", 0.4342, 0.2493, 0.6022], ["H", "2i", 0.4985, 0.9785, 0.8846], ["H", "2i", 0.4796, 0.8258, 0.2029], ["O", "2i", 0.0497, 0.6007, 0.7259], ["O", "2i", 0.3101, 0.5314, 0.646], ["O", "2i", 0.3824, 0.7287, 0.896], ["S", "2i", 0.2775, 0.66, 0.7449], ["Cl", "2i", -0.0061, 0.0916, 0.8581], ["Cl", "2i", 0.2568, 0.5566, 0.1786]], "relaxed_in": "r²SCAN+rVV10", "starting_structure": "a measured one from the Crystallography Open Database"}, "values": {"electron_mass_mₑ": 3.0, "electron_masses_by_direction_mₑ": {"at 11° from [110]": 1.8, "at 20° from a": 3.3, "at 13° from the normal to the ab plane": 7.1}, "electron_density_of_states_mass_mₑ": 2.8, "effective_density_of_conduction_states_at_300_K_per_cm3": 1.1e+20, "conduction_bottom_at": "zone-boundary point k = (0, 0, 0.5)", "distance_to_the_next_conduction_band_eV": 0.29, "hole_mass_mₑ": 16, "hole_masses_by_direction_mₑ": {"at 3° from a": 6.8, "at 17° from b": 27, "at 2° from the normal to the ab plane": "over 50"}, "hole_density_of_states_mass_mₑ": 9.2, "effective_density_of_valence_states_at_300_K_per_cm3": 7e+20, "valence_top_at": "zone-boundary point k = (0.5, 0, 0)", "distance_to_the_next_valence_band_eV": 0.1}, "ground_state": {"method": "r²SCAN+rVV10", "program": "dft", "energy_above_hull_meV_per_atom": 179, "magnetic_order": "none"}, "notes_on_the_results": {"notes": ["Holes, whose edge lies at the zone-boundary point k = (0.5, 0, 0): 6.81 mₑ at 3° from a, 27.3 at 17° from b and 870 at 2° from the normal to the ab plane, with a harmonic mean of 16.3. Their density-of-states mass, with all bands and valleys, is 9.24 mₑ. At the edge's own wavevector, the next band lies 0.19 eV lower. Among the states within 0.1 eV of the edge, that vertical distance falls to about 0.10 eV."], "on_the_method": {"known_error": "We have no test on crystals of molecules or on bands as narrow as its electrons' and holes', whose masses depend strongly on the functional, and whose real carriers often hop as small polarons."}}, "run_times": {"this_property": ["r²SCAN+rVV10 single point with band energies, 4 runs (68 atoms, 18 k-points): from 12 s (bands at 50 k-points) to 2.3 min (bands at 320 k-points) on 16 vCPUs, summing to 4.3 min.", "BoltzTraP2, band interpolation and Boltzmann transport (68 atoms, 7 bands, 315 irreducible k-points): 3 s on 4 vCPUs (AMD EPYC).", "Together these used 69 vCPU-minutes."]}}